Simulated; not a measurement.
{"formula": "Li3Fe2(PO4)3", "space_group": "P2_1/c", "property": "magnetic ground state among collinear orders", "method": {"name": "r²SCAN+U (U = 2.5 eV on Fe)", "program": "dft", "known_error": "On oxides and halides with a U in our tests, it told rightly whether a magnet has a net moment or is an antiferromagnet in 158 of 184, missed measured ordered moments by 0.3 μB on average, and gave an order to 10 of 11 that really have none. Its competing phases and elements may have used any of our builds. Put on one zero, their energies agreed within 0.13 meV per atom in nine of ten, but about one magnetic run in fifty ended in another state."}, "notes": ["The moments are spins alone, and a site's is that within a sphere whose radius is about 0.4 of its atom's shortest bond.", "A label such as Fe1 counts that element's sites, in the structure's order.", "In our tests on oxides, the gap in r²SCAN with a U missed measured ones by 0.5 eV on average, and was about as often too wide as too narrow."], "caution": "Some of these results are doubtful; see the notes after them.", "values": {"magnetic_order": "ferrimagnetic", "kind_of_order_is_decided_in_this_method": true, "net_moment_μB_per_formula_unit": 0.0, "site_moments_μB": {"Fe1": 3.98, "Fe2": -3.99, "O1": 0.04, "O2": 0.04, "O3": 0.07, "O4": -0.08, "O5": 0.1, "O6": -0.06, "O7": 0.07, "O8": -0.04, "O9": 0.06, "O10": -0.04, "O11": -0.09, "O12": -0.07}, "list_of_orders": [{"order": "the ground state's order (spins opposed in all of the Fe1–Fe2 pairs at 4.51 Å and none of the Fe2–Fe2 pairs at 4.92 Å)", "energy_meV_per_magnetic_atom": -13.9}, {"order": "spins opposed in none of the Fe1–Fe2 pairs at 4.51 Å and all of the Fe2–Fe2 pairs at 4.92 Å", "energy_meV_per_magnetic_atom": -13.6}, {"order": "spins opposed in half of the Fe1–Fe2 pairs at 4.51 Å and half of the Fe2–Fe2 pairs at 4.92 Å", "energy_meV_per_magnetic_atom": -12.1}, {"order": "parallel spins", "energy_meV_per_magnetic_atom": 0}]}, "structure": {"cell": {"a": 8.578, "b": 8.625, "c": 14.688, "beta": 125.11}, "sites": [["Li", "4e", 0.0265, 0.2235, 0.3207], ["Li", "4e", 0.3174, 0.1951, 0.2378], ["Li", "4e", 0.3772, 0.5764, 0.3014], ["Fe", "4e", 0.1385, 0.5398, 0.3931], ["Fe", "4e", 0.3613, 0.5305, 0.1062], ["P", "4e", 0.0471, 0.104, 0.6492], ["P", "4e", 0.2517, 0.6182, 0.6496], ["P", "4e", 0.4572, 0.2479, 0.9925], ["O", "4e", 0.0304, 0.2347, 0.1886], ["O", "4e", 0.0931, 0.5204, 0.237], ["O", "4e", 0.0982, 0.5905, 0.6711], ["O", "4e", 0.1314, 0.5576, 0.9612], ["O", "4e", 0.1687, 0.5963, 0.5268], ["O", "4e", 0.2259, 0.1154, 0.6478], ["O", "4e", 0.2602, 0.1709, 0.9354], ["O", "4e", 0.3235, 0.7142, 0.1851], ["O", "4e", 0.3841, 0.6307, 0.4317], ["O", "4e", 0.4134, 0.0023, 0.218], ["O", "4e", 0.475, 0.123, 0.5687], ["O", "4e", 0.4739, 0.1927, 0.3996]], "relaxed_in": "r²SCAN+U (U = 2.5 eV on Fe)", "starting_structure": "a calculated one from the Materials Project"}, "ground_state": {"method": "r²SCAN+U", "program": "dft", "energy_above_hull_meV_per_atom": 0}, "notes_on_the_results": {"notes": ["By their coarse meshes of k-points, the list's energies can be several meV off.", "Its opposed Fe moments are equal, as in an antiferromagnet, and it counts as ferrimagnetic only because no symmetry relates their sites. Spins are opposed in all of the Fe1–Fe2 pairs at 4.51 Å and in none of the Fe2–Fe2 pairs at 4.92 Å.", "This is the lowest state found from 53 collinear starts. The list's distances and energies, per Fe, are from rougher runs with fewer k-points, on the structure relaxed from parallel spins. With the full k-points, and relaxed only where that promised a gain, this state lies 13.9 meV per Fe below parallel spins. Relaxing this order promised next to no gain, so its structure is the one to which the parallel start relaxed. The list leaves out further states, from −11.3 up."]}}